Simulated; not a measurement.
{"formula": "K3AgHg2F9", "space_group": "P-3m1", "property": "band gap", "method": {"name": "HSE06, without phonons or spin–orbit coupling", "program": "dft", "known_error": "In our tests HSE06 left no gap in two magnets that are measured to have one of about 1 eV or more."}, "notes": ["The calculation keeps the crystal's symmetry, so it could miss a gap that needs orbitals or charges to order, or atoms to pair.", "The remaining notes are on the crystal's structure and ground state.", "Without a U, r²SCAN can turn an insulating oxide or halide with moments into a metal.", "r²SCAN can give a metal moments that are too large, or that the real one lacks, and can choose the wrong order."], "caution": "The crystal's structure or ground state is in some doubt; see the notes after the results.", "structure": {"cell": {"a": 6.268, "c": 7.799}, "sites": [["K", "1a", 0, 0, 0], ["K", "2d", "1/3", "2/3", 0.3536], ["Ag", "1b", 0, 0, 0.5], ["Hg", "2d", "1/3", "2/3", 0.8291], ["F", "3e", 0.5, 0, 0], ["F", "6i", 0.1669, 0.8331, 0.658]], "relaxed_in": "r²SCAN", "starting_structure": "a calculated one from the Alexandria database"}, "values": {"band_gap_eV": 0.0, "sizes_of_the_largest_moments_within_atomic_spheres_μB": {"Ag": 0.52}}, "ground_state": {"method": "r²SCAN", "program": "dft", "energy_above_hull_meV_per_atom": 54, "band_gap_eV": 0.0, "band_gap_with_spin_orbit_eV": 0.0, "magnetic_order": "antiferromagnetic", "kind_of_order_is_decided_in_this_method": false}, "notes_on_the_results": {"notes": ["The remaining notes are on the crystal's structure and ground state.", "The magnetic order is undecided, since the lowest states are too close to rank with confidence.", "The Ag ions lie on a symmetry axis and, by a rough count from the net moment, may have their d level partly filled, and no run started from a Jahn–Teller distortion that alternates from ion to ion. So r²SCAN could have missed a gap that needs such a distortion, or an order of the orbitals or charges.", "The ground state's Fermi level lies about 0.2 eV below a gap of about 1.0 eV, with 2 holes between them for every 30 atoms."]}, "run_times": {"this_property": ["HSE06 single point with band energies, 2 runs (30 atoms, 36 k-points, bands at 3 k-points, spin-polarised): 6.0 to 7.3 min each on 32 vCPUs (Intel Xeon).", "PBEsol+U single point, 6 runs (30 atoms, 9 k-points, spin-polarised): 12 to 28 s each on 4 vCPUs (Intel Xeon), summing to 1.9 min.", "PBEsol+U search for the lowest filling of the orbitals (30 atoms, 9 k-points, spin-polarised, light settings): 16 s on 4 vCPUs (Intel Xeon).", "Together these used 7.3 vCPU-hours."]}}